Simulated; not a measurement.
{"formula": "TaMoMn4", "space_group": "F-43m", "property": "altermagnetism and spin splitting", "method": {"name": "r²SCAN", "program": "dft", "known_error": "Its classing of a given order agreed with a second analysis for all 137 antiferromagnets in our tests, so it is as sure as the calculated order and structure."}, "notes": ["The values leave out spin–orbit coupling.", "The remaining notes are on the crystal's structure and ground state.", "r²SCAN can give a metal moments that are too large, or that the real one lacks, and can choose the wrong order."], "caution": "The crystal's structure or ground state is in some doubt; see the notes after the results.", "values": {"is_altermagnet": false, "largest_spin_moment_within_a_sphere_μB": 2.9, "best_other_order_less_best_altermagnet_meV_per_magnetic_atom": -8.4}, "structure": {"cell": {"a": 6.964}, "sites": [["Ta", "4a", 0, 0, 0], ["Mo", "4c", 0.25, 0.25, 0.25], ["Mn", "16e", 0.6251, 0.6251, 0.6251]], "relaxed_in": "r²SCAN", "starting_structure": "a calculated one from the Alexandria database"}, "ground_state": {"method": "r²SCAN", "program": "dft", "energy_above_hull_meV_per_atom": 110, "magnetic_order": "antiferromagnetic"}, "notes_on_the_results": {"notes": ["In the calculated order, spins are opposed in 2/3 of the Mn–Mn pairs at 2.46 Å. The real crystal's pattern can be another.", "It isn't an altermagnet, since a translation takes one spin's atoms to the other's, which makes the two spins' bands the same at every k-point. Of the orders that were searched, the best altermagnet lies 8.4 meV per Mn higher. That compares the best order of each sort on the structure and k-points of the search's rougher runs, and so leaves out what each gains by relaxing.", "The remaining notes are on the crystal's structure and ground state.", "In its magnetic order, a distortion strains the crystal by up to 0.3% and shifts atoms by up to 0.06 Å, which is averaged out in the structure that is given."]}}